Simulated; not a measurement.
{"formula": "Ti4CoIr3", "space_group": "I4/mmm", "property": "orbital make-up of the electronic states", "method": {"name": "r²SCAN, with Löwdin's projections of the states", "program": "our DFT code", "known_error": "In our tests on 61 crystals, our DFT code and VASP agreed within 0.05 eV on a centre and 1 point on a share nine times in ten, but another choice of orbitals often changes a share by 10 to 60% of itself, and typically moves a centre by 0.1 eV, or by 0.3 for an early metal's d and 0.7 for a metal's p."}, "notes": ["Our DFT code projects the states on free atoms' orbitals, made orthogonal by Löwdin's method, and our own script averages over energy, so counts and shares are approximate.", "A shell's centre is the mean energy of the middle 80% of its filled states, over all its element's atoms, and its marks are the means around their 10% and 90% points. Its count includes its share of the bonds, so a formally empty shell has one too.", "Energies are from the Fermi level, and states are counted down to −12 eV, or −17 for Ti 3d. A shell may have gaps between its marks, so its centre is a mean and needn't be a level. Weight in a distant band can pull a mark far out, and the centre too.", "Densities of states are of both spins, and are converged to about 5%, except beside narrow peaks and in dips. Those at the Fermi level are averaged over about 0.1 eV, so beside a steep edge they take in its tail.", "The rest of the states lies in shells that aren't named, such as most elements' outer s, or in no orbital, as between the atoms. Most metals' empty p shells aren't projected on, so their neighbours' counts and shares take in part of that weight.", "These states are calculated without spin–orbit coupling, which would split Ir 5d.", "The remaining notes are on the crystal's structure and ground state.", "r²SCAN puts the magnetic metals Cr, Fe and Co too low in energy beside many of their compounds, so one that has been made can seem unstable, most of all where that element is among its competing phases.", "r²SCAN can give a metal moments that are too large, or that the real one lacks, and can choose the wrong order."], "caution": "The crystal's structure or ground state is in some doubt; see the notes after the results.", "values": {"filled_shells": {"Ti 3d": {"electrons_per_atom": 2.9, "centre_eV": -3.03, "lower_mark_eV": -5.5, "upper_mark_eV": -0.6}, "Co 3d": {"electrons_per_atom": 7.7, "centre_eV": -2.82, "lower_mark_eV": -4.7, "upper_mark_eV": -1.6}, "Ir 5d": {"electrons_per_atom": 8.0, "centre_eV": -4.05, "lower_mark_eV": -5.5, "upper_mark_eV": -2.3}}, "states_at_the_fermi_level_per_eV_per_atom": 0.71, "mean_states_per_eV_per_atom_in_ranges_from_the_fermi_level": {"−1.5 to 0 eV": 0.44, "−0.3 to 0 eV": 0.48, "0 to 0.3 eV": 0.93, "0 to 1.5 eV": 1.64}, "shares_at_the_fermi_level_percent": {"Ti 3d": 57, "Ir 5d": 29, "Co 3d": 2, "the rest": 12}, "states_at_the_fermi_level_per_eV_per_atom_of_its_element": {"Ti 3d": 0.8, "Co 3d": 0.13, "Ir 5d": 0.55}}, "structure": {"cell": {"a": 4.373, "c": 12.243}, "sites": [["Ti", "8g", 0, 0.5, 0.1226], ["Co", "2a", 0, 0, 0], ["Ir", "2b", 0, 0, 0.5], ["Ir", "4e", 0, 0, 0.2394]], "relaxed_in": "r²SCAN", "starting_structure": "a calculated one from the Alexandria database"}, "ground_state": {"method": "r²SCAN", "program": "our DFT code", "energy_above_hull_meV_per_atom": 27, "magnetic_order": "antiferromagnetic", "kind_of_order_is_decided_in_this_method": false}, "notes_on_the_results": {"notes": ["Within 1.5 eV of the Fermi level the density of states, per eV and atom and averaged over about 0.1 eV, is highest (2.15) at +0.70 eV. Within 1.5 eV of the Fermi level it is lowest (0.30) at −0.55 eV.", "The remaining notes are on the crystal's structure and ground state.", "The magnetic order is undecided, since the lowest states are too close to rank with confidence."]}, "run_times": {"this_property": ["Our DFT code, r²SCAN single point with density of states (16 atoms, 405 k-points, 2,048-point k-mesh for the density of states, spin-polarised): 4.5 min on 16 vCPUs (AMD EPYC)."]}}